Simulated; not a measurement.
{"formula": "AuIn2", "space_group": "Fm-3m", "property": "relaxed structure and ground state", "method": {"name": "LDA", "program": "dft", "in_general": "The crystal is relaxed with density functional theory in a plane-wave PAW code, using LDA, the local density approximation, with spin. DFT starts from a learned potential's guess (PET-MAD or PET-OMat) where that lies near the starting structure, and from the starting structure too where the guess goes far. A few collinear magnetic orders are tried wherever a moment survives, and the relaxation keeps the starting symmetry unless such an order lowers it. All this is at 0 K, for perfectly ordered crystals, without zero-point energy, spin–orbit coupling, a Hubbard U or long-range dispersion forces.", "caveats": ["Its PAW files were made for PBE, and in tests two programs' LDA formation energies typically differed by 0.01 eV per atom, and by 0.02 in oxides."]}, "values": {"volume_Å3_per_atom": 22.53, "density_g_per_cm3": 10.48, "formation_energy_eV_per_atom": -0.272, "band_gap_eV": 0.0, "magnetic_order": "none"}, "structure": {"cell": {"a": 6.466}, "sites": [["Au", "4a", 0, 0, 0], ["In", "8c", 0.25, 0.25, 0.25]], "relaxed_in": "LDA", "starting_structure": "a measured one from the Crystallography Open Database", "before_relaxation": {"space_group": "Fm-3m", "cell": {"a": 6.502}, "sites": [["Au", "4a", 0, 0, 0], ["In", "8c", 0.25, 0.25, 0.25]]}}, "measured": ["Measured at an unlisted temperature: a = 6.502 Å (Wyckoff, Crystal Structures, volume 1, 1963; COD 9009001). The relaxed volume is 1.6% smaller."], "notes_on_the_results": {"notes": ["Relaxed AuIn₂: space group Fm-3m, 3 atoms in the primitive cell, 22.53 Å³ per atom, 10.48 g/cm³", "Neighbours: Au has 8 In at 2.80 Å [cube]. In has 4 Au at 2.80 Å and 6 In at 3.23 Å.", "Formation energy: −0.272 eV per atom, from fcc Au (space group Fm-3m) and tetragonal In (space group I4/mmm).", "Magnetism: no moments. No lower state came from starting with parallel spins.", "Band gap (LDA): none, so it is a metal. The density of states at the Fermi level, averaged over about 0.1 eV, is 0.34 per eV per atom."]}, "run_times": {"this_calculation": ["LDA single point, 4 runs (3 atoms): from 1 s (5×5×5 k-mesh, spin-polarised) to 2 s (8×8×8 k-mesh, spin-polarised, light settings) on 4 vCPUs (AMD EPYC), summing to 5 s.", "LDA relaxation, 2 runs (3 atoms, 4 steps): 3 s (8×8×8 k-mesh) and 7 s (15×15×15 k-mesh) on 4 vCPUs (AMD EPYC).", "LDA single point with band energies (3 atoms, 9×9×9 k-mesh, bands at 108 k-points): 2 s on 4 vCPUs (AMD EPYC).", "Together these used 68 vCPU-seconds."]}}